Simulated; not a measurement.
{"formula": "Rb7Fe2O8", "space_group": "P2_1/c", "property": "refractive index and optical absorption", "method": {"name": "r²SCAN+U by independent particles, moved to HSE06's gap, without excitons, local fields, phonons or spin–orbit coupling", "program": "dft", "known_error": "We have no test on magnets, and in our tests on 54 other crystals with direct gaps over 1.2 eV, it missed the refractive index measured below the gap by 3% on average."}, "notes": ["HSE06 can hold up moments and open a false gap in a compound that is really a metal, as many with one d electron or a mixed valence are.", "The onsets share the error of HSE06's gap. In our tests on 44 magnetic insulators of 3d metals, HSE06 missed the measured gap, mostly an edge of absorption, by 0.7 eV on average, and was usually too wide.", "The remaining notes are on the crystal's structure and ground state.", "In our tests on oxides, the gap in r²SCAN with a U missed measured ones by 0.5 eV on average, and was about as often too wide as too narrow.", "r²SCAN+U can choose the wrong magnetic order, or give one to a crystal that really has none."], "caution": "Some of these results are doubtful; see the notes after them.", "structure": {"cell": {"a": 6.474, "b": 10.442, "c": 20.511, "beta": 93.83}, "sites": [["Rb", "4e", 0.0861, 0.0359, 0.1414], ["Rb", "4e", 0.1022, 0.6705, 0.8001], ["Rb", "4e", 0.21, 0.0531, 0.4506], ["Rb", "4e", 0.291, 0.7053, 0.1435], ["Rb", "4e", 0.2899, 0.1164, 0.9657], ["Rb", "4e", 0.3858, 0.493, 0.2829], ["Rb", "4e", 0.397, 0.1658, 0.6199], ["Fe", "4e", 0.2159, 0.1612, 0.2973], ["Fe", "4e", 0.2219, 0.7173, 0.4752], ["O", "4e", 0.0135, 0.2158, 0.5535], ["O", "4e", 0.0252, 0.581, 0.2249], ["O", "4e", 0.1324, 0.2024, 0.8425], ["O", "4e", 0.2292, 0.6113, 0.5393], ["O", "4e", 0.2962, 0.6448, 0.4054], ["O", "4e", 0.3771, 0.2302, 0.2386], ["O", "4e", 0.3741, 0.0311, 0.3299], ["O", "4e", 0.4029, 0.6728, 0.0051]], "relaxed_in": "r²SCAN+U (U = 2.5 eV on Fe)", "starting_structure": "a calculated one from the Materials Project"}, "values": {"refractive_index_at_long_wavelengths": 1.9, "electronic_permittivity": 3.59, "refractive_index_at_589_nm": 1.9, "refractive_index_at_589_nm_by_polarisation": {"nearly perpendicular to the ab plane": 1.75, "along b": 1.97, "at 4° from a": 1.98}, "birefringence_at_long_wavelengths": 0.053, "birefringence_at_589_nm": 0.23, "abbe_number": null, "onset_of_direct_absorption_at_1_per_μm_eV": 1.34, "onset_above_band_gap_eV": 0.01, "onset_of_direct_absorption_at_10_per_μm_eV": 1.63, "direct_absorption_at_589_nm_per_μm": 0.8, "efficiency_of_an_ideal_solar_cell_0.5_μm_thick_by_direct_absorption_percent": 27.3}, "ground_state": {"method": "r²SCAN+U", "program": "dft", "energy_above_hull_meV_per_atom": 0, "magnetic_order": "ferromagnetic"}, "notes_on_the_results": {"notes": ["Every transition is moved up by 1.14 eV, which makes the least direct gap 1.34 eV, as in HSE06. That is also its band gap.", "The transition across r²SCAN+U's least direct gap, at Γ, is forbidden or nearly so: its Kane energy 2|p|²/m is under 0.01 eV. No transition at that point up to 3.0 eV higher has a mean Kane energy of 1 eV.", "The polarisations' onsets lie close together: their spread, from where one reaches 1 per μm to where all do, is 0.05 eV.", "Up to 8 eV, the mean ε₂, smoothed by 0.1 eV, has 8 peaks, of which the lowest in energy and the most prominent are 1.9 at 1.6 eV, 1.2 at 3.7 eV, 3.3 at 5.0 eV and 2.1 at 6.1 eV.", "Light of 589 nm lies above the direct gap, so the index there is the real part of a complex one, which we haven't tested and which can change fast with the wavelength. The mean index rises by 0.1909 from 656 to 486 nm, for an Abbe number of 4.8, which doesn't count, since the crystal absorbs at or near those wavelengths.", "Sunlight (AM1.5G) offers 35.1 mA/cm² above the band gap of 1.34 eV, of which a film 500 nm thick on a mirror, with no reflection at its front, absorbs 28.6. With only the radiative loss of a perfect absorber with that gap, a film's efficiency would be 27.3%. That is as uncertain as the absorption near the edge.", "The shift exceeds the gap that it corrects, so the strength of the absorption near the edge is uncertain. Where that absorption is strong, the index is uncertain too, even at long wavelengths. In a magnet one shift for all transitions is crude, and those within an ion's own shell, which colour many such crystals, are missing."]}, "run_times": {"this_property": ["HSE06 single point (68 atoms, 4 k-points, spin-polarised): 2.8 min on 32 vCPUs (Intel Xeon).", "r²SCAN+U single point with independent-particle optics (68 atoms, 30 k-points, 603 bands, k·p interpolation between the k-points, spin-polarised): 5.3 min on 16 vCPUs (AMD EPYC).", "r²SCAN+U single point with independent-particle optics (68 atoms, 30 k-points, 1 k-point for the optics, 121 empty bands, spin-polarised): 7.5 min on 16 vCPUs (Intel Xeon).", "Together these used 4.9 vCPU-hours."]}}